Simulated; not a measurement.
{"formula": "NaTl3Te2", "space_group": "C2/m", "property": "electric field gradients and quadrupole couplings", "method": {"name": "r²SCAN+rVV10", "program": "dft", "known_error": "In our tests on 74 crystals, 83 quadrupole couplings of various elements lay typically 10% from the measured ones, and within 25% four times in five, though small ones can be far off."}, "notes": ["The gradients are for atoms at rest. Vzz is the tensor's principal value of largest size. A coupling is the size of eQVzz/h, for the isotope's tabulated quadrupole moment Q (Stone, IAEA, INDC(NDS)-0833, 2021). A site's number counts its element's sites in the structure's order.", "Spin–orbit coupling is left out, which can move the gradients at and beside Tl and Te. In our tests it moved some heavy elements' by next to nothing, and Bi's in Bi₂Se₃ by over half.", "We haven't compared a gradient at Tl1, Tl2 and Tl3 with measurement, so the known error doesn't cover it.", "The remaining notes are on the crystal's structure and ground state.", "Without spin–orbit coupling, a narrow gap in r²SCAN+rVV10 of a compound of Sb, Te, Hg or Tl can be too wide as well as too narrow.", "With spin–orbit coupling a gap in r²SCAN+rVV10 is usually too narrow, so it needn't be nearer the real one than the gap without."], "structure": {"cell": {"a": 17.339, "b": 4.683, "c": 12.246, "beta": 119.19}, "sites": [["Na", "4i", 0.0837, 0, 0.1707], ["Tl", "4i", 0.1525, 0, 0.5411], ["Tl", "4i", 0.2707, 0, 0.8669], ["Tl", "4i", 0.4287, 0, 0.2682], ["Te", "4i", 0.1161, 0, 0.9419], ["Te", "4i", 0.3657, 0, 0.6478]], "relaxed_in": "r²SCAN+rVV10", "starting_structure": "a calculated one from the Alexandria database"}, "values": {"sites": {"Na": {"Vzz_1e21_V_per_m2": -0.34, "asymmetry": 0.71, "Vzz_axis": "at 81° to its shortest bond (to Te)", "isotope": "23Na", "quadrupole_coupling_size_MHz": 0.866, "highest_NQR_line_MHz": 0.467}, "Tl1": {"Vzz_1e21_V_per_m2": 9.43, "asymmetry": 0.76}, "Tl2": {"Vzz_1e21_V_per_m2": -2.09, "asymmetry": 0.52}, "Tl3": {"Vzz_1e21_V_per_m2": -9.55, "asymmetry": 0.22}, "Te1": {"Vzz_1e21_V_per_m2": -10.7, "asymmetry": 0.55}, "Te2": {"Vzz_1e21_V_per_m2": 11.3, "asymmetry": 0.04}}}, "ground_state": {"method": "r²SCAN+rVV10", "program": "dft", "energy_above_hull_meV_per_atom": 68, "magnetic_order": "none"}, "run_times": {"this_property": ["r²SCAN+rVV10 single point with electric field gradients (12 atoms, 108 k-points): 14 s on 16 vCPUs (Intel Xeon)."]}}